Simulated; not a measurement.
{"material": "amorphous Si₅₀Na₃₅K₁₅ oxide", "nominal_atomic_percent": {"K": 6.67, "Na": 15.56, "O": 55.56, "Si": 22.22}, "how_its_cells_were_made": "The learned potential PET-MAD-S 1.6 cooled 6 melts of about 99 atoms (starting temperature 3500 to 3800 K) at 76 to 84 K/ps, with its pressure corrected to DFT's, to 45% of their starting temperature, and then to 300 K in a few ps. VASP, in r²SCAN+rVV10 without spin, then relaxed each glass's atoms and volume at 0 K. Springs kept the hot anions from pairing. So fast a quench leaves more disorder than a real glass has, and the composition may really crystallise or unmix.", "cells": 6, "density": {"method": "The volume that VASP's r²SCAN+rVV10 gave after the learned potential's quench.", "known_error": "It was 4% from the measured density (root mean square) in 45 oxide glasses and dense films.", "caution": "Some of these results are doubtful; see the notes after them.", "g_per_cm3": 2.37, "notes_on_the_results": {"caution": ["In cell 6, 8.1% of the volume lies over 2.2 Å from any atom, where another cell of this glass has 1%. Such holes can put the density, the conductivity and the dielectric constants far under a dense film's."]}}, "thermal_conductivity": {"method": "Calculated by the harmonic theory of Allen and Feldman, in r²SCAN+rVV10 without spin, by our plane-wave PAW DFT code. That relaxed each cell's atoms again at its volume, to 0.003 eV/Å, and found its force constants by perturbation theory, at 500 eV and Γ. They were interpolated to 4×4×4 wavevectors, with the long-ranged forces of the Born charges. A mode's diffusivity sums its couplings to the others by the heat flux, and we gave that sum's delta function a Gaussian's standard deviation of 1.1 to 1.2 meV, which is four spacings of the lower half of the modes. The modes have Bose–Einstein statistics, and the structure is frozen at every temperature. Anharmonicity, the long free paths of sound waves, any electrons' heat and a film's interfaces are left out.", "known_error": "It usually reads low, and it failed its check on films. For about 55 bulk oxide glasses at room temperature, it gave a median 0.8 of the measured value, and 0.65 to 1.1 for eight in ten. About a quarter of those were measured as diffusivities, which we multiplied by our own heat capacities. For 19 oxide and nitride films the median was 0.8 too, but that range was 0.5 to 1.6, and it predicted the changes between one laboratory's films no better than assuming none. In–Zn and In–Ga–Zn oxides read 0.45 to 0.75, and no oxide of Hf or Zr could be checked. Other temperatures are nearly unchecked, and the cold values can be much lower still, as Si₃N₄'s was at 100 K.", "numerical_tests": "In tests on three to fourteen oxide cells each, other k-points, a higher cutoff or HSE06 moved the value at 300 K by under 2%. Twice the atoms moved Al₂O₃'s by 2%, and SiO₂'s by −1 ± 8%. VASP's force constants, with our own sum, agreed within 3% in two cells.", "at_300_k_w_per_m_k": 0.652, "its_standard_error_over_the_cells": 0.02, "by_cell_at_300_k_w_per_m_k": {"1": 0.599, "2": 0.738, "3": 0.598, "4": 0.651, "5": 0.694, "6": 0.633}, "thermal_diffusivity_at_300_k_mm2_per_s": 0.342, "by_temperature_w_per_m_k": {"100 K": 0.392, "150 K": 0.501, "200 K": 0.57, "250 K": 0.617, "300 K": 0.652, "400 K": 0.7, "500 K": 0.731, "600 K": 0.751}}, "minimum_thermal_conductivity": {"method": "Cahill and Pohl's formula, for comparison, with the speeds of sound from Voigt's averages of VASP's r²SCAN+rVV10 elastic constants. For those a learned potential proposed how the ions follow a strain.", "known_error": "For about 75 oxides and nitrides, the value at 300 K was a median 1.0 times the measured one, and 0.7 to 1.6 for eight in ten. Such cells' Young's moduli average about a fifth under the measured ones, so the speeds are probably a tenth low.", "longitudinal_and_transverse_speeds_km_per_s": [4.7, 2.74], "at_300_k_w_per_m_k": 0.85, "at_high_temperature_w_per_m_k": 0.93}, "thermodynamics": {"method": "Our harmonic sums over the same r²SCAN+rVV10 modes of our DFT code, at constant volume.", "known_error": "They weren't checked against measurements. They leave out anharmonicity, expansion, the glass transition and the configurational entropy.", "heat_capacity_j_per_g_k": {"100 K": 0.37, "150 K": 0.526, "200 K": 0.642, "250 K": 0.733, "300 K": 0.805, "400 K": 0.911, "500 K": 0.981, "600 K": 1.03}, "vibrational_entropy_at_300_k_j_per_k_and_mole_of_atoms": 19.5, "zero_point_energy_mev_per_atom": 83.2}, "vibrations": {"method": "Our sums over the same harmonic r²SCAN+rVV10 modes and Allen–Feldman diffusivities of our DFT code, with the cells pooled. A participation ratio is 1 where all atoms share a mode's energy equally.", "known_error": "They weren't checked against measurements. In four cells of various glasses, VASP's wavenumbers agreed within about 5 cm⁻¹ (root mean square). So small a cell describes the lowest band poorly, and overstates a localised mode's participation ratio.", "columns": ["per cent of the modes", "their mean diffusivity in mm²/s", "per cent of the conductivity at 300 K", "their mean participation ratio at Γ", "per cent of the infrared intensity at Γ, by the Born charges of every cell"], "by_wavenumber_per_cm": {"0 to 100": [10.7, 0.593, 26.8, 0.29, 1.0], "100 to 200": [19.0, 0.432, 33.4, 0.32, 3.2], "200 to 300": [14.8, 0.328, 18.4, 0.35, 3.9], "300 to 400": [11.7, 0.214, 8.5, 0.37, 4.5], "400 to 500": [11.0, 0.215, 6.9, 0.39, 11.0], "500 to 600": [4.3, 0.131, 1.5, 0.28, 2.1], "600 to 700": [4.1, 0.151, 1.2, 0.25, 3.0], "700 to 800": [4.9, 0.137, 1.1, 0.19, 6.5], "800 to 900": [1.7, 0.055, 0.1, 0.09, 3.1], "900 to 1000": [5.6, 0.107, 0.5, 0.12, 26.6], "1000 to 1100": [8.2, 0.179, 1.0, 0.2, 25.0], "1100 to 1200": [3.8, 0.243, 0.5, 0.15, 10.0], "1200 to 1300": [0.1, 0.091, 0.0, 0.02, 0.2]}}, "dielectric_response": {"method": "Perturbation theory in r²SCAN+rVV10 by our DFT code, on a shifted 2×2×2 mesh, with the ions' part from the harmonic modes at Γ. One soft mode can dominate that part in a cell, so these are medians over every cell.", "known_error": "These weren't themselves checked against measurements. In 356 oxide cells both constants were a median 2% above those of a method in VASP, whose static constant erred by about 25% against measured oxides. That one was 1.6 to 1.8 times too high for five of nine films with much La or Zr, and only 0.4 to 0.6 of the four highest measured constants, those of Nb₂O₅, SrTa₂O₆, LaLuO₃ and a bismuth borate.", "electronic_dielectric_constant": 2.24, "static_dielectric_constant": 6.22, "mean_born_charges_e": {"K": 1.16, "Na": 1.04, "O": -1.59, "Si": 2.91}}, "run_times": ["r²SCAN+rVV10 relaxation, perturbation theory with a field and Allen–Feldman sums in our DFT code, 6 runs (99 atoms): 455 to 651 s each on 16 vCPUs (AMD EPYC)."]}